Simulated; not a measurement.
{"formula": "Ag2HgGeTe3S", "space_group": "Cm", "property": "quasiparticle band gap", "method": {"name": "G₀W₀ from r²SCAN with the DFT code's correction for the incomplete basis, without phonons or spin–orbit coupling, but for the values that name the coupling", "program": "The DFT code, with the basis correction from", "known_error": "In our tests on 29 compounds of Ag, G₀W₀ from r²SCAN with the basis correction and the self-energy's diagonal alone missed 16 measured band gaps by 0.2 eV on average (by 7% in the median) and by 0.4 at worst, and was too wide in 4 and too narrow in 12. It lay from 0.27 eV below to 0.70 eV above the 13 measured optical gaps, which excitons can lower, and differed from them by 9% in the median. Spin–orbit coupling was included in those tests."}, "notes": ["For the gap with spin–orbit coupling, each band edge is moved as the coupling moves it in r²SCAN."], "structure": {"cell": {"a": 8.753, "b": 8.765, "c": 7.413, "beta": 125.43}, "sites": [["Ag", "4b", 0, 0.217, 0], ["Hg", "2a", 0.4256, 0, 0.5103], ["Ge", "2a", 0.9636, 0, 0.5453], ["Te", "2a", 0.3332, 0, 0.8138], ["Te", "4b", 0.3771, 0.2689, 0.2792], ["S", "2a", 0.8436, 0, 0.7389]], "relaxed_in": "r²SCAN+rVV10", "starting_structure": "a calculated one from the Open Quantum Materials Database"}, "values": {"band_gap_eV": 0.78, "gap_type": "direct", "valence_top_at": "Γ", "conduction_bottom_at": "Γ", "least_direct_gap_eV": 0.78, "numerical_error_eV": 0.25, "quasiparticle_weight_at_valence_top": 0.72, "quasiparticle_weight_at_conduction_bottom": 0.74, "gap_between_the_same_states_in_r²SCAN_eV": 0.36, "gap_between_the_same_states_with_bare_exchange_eV": 4.8, "band_gap_with_spin_orbit_eV": 0.7, "least_direct_gap_with_spin_orbit_eV": 0.7}, "ground_state": {"method": "r²SCAN+rVV10", "program": "dft", "energy_above_hull_meV_per_atom": 37, "band_gap_eV": 0.35, "band_gap_with_spin_orbit_eV": 0.25, "magnetic_order": "none"}, "notes_on_the_results": {"notes": ["G₀W₀ starts from r²SCAN without rVV10, whose gap on this structure is 0.36 eV.", "On 64 k-points, with the screening and the empty bands cut off at 100 eV, G₀W₀'s gap is an unconverged 0.63 eV between the final edge states. Extrapolating the mesh, from 32 and 64 points, changes that by +0.05 eV. The DFT code's own correction for the incomplete basis, taken from two further runs on that finer mesh, one without it and one with it and with the program's own choice of bands and screening cutoff, changes it by +0.10 eV. The numerical error is about ±0.25 eV, mostly from the basis. The basis's share of that error isn't measured for this crystal, but is taken as 40% of the correction, and at least 0.25 eV.", "The compact d levels of Ag converge very slowly with the basis in GW, so where they form a band edge, the gap rests on the DFT code's correction for that basis, and may be off by a few tenths of an eV.", "With the coupling, r²SCAN's least direct gap is 0.27 eV. Its bands are taken not to be inverted, since the states on the gap's two sides don't exchange their weights on the elements.", "As is usual, this G₀W₀ takes only the self-energy's diagonal, and linearises the quasiparticle equation. The weights Z are from the runs without the basis correction.", "The DFT code gives the quasiparticle levels and their correction for the basis, and our own scripts extrapolate them in k-points and interpolate them onto a denser mesh of k-points."]}, "run_times": {"this_property": ["G₀W₀@r²SCAN quasiparticle energies with their ground state (8 atoms, 32 k-points, 589 bands, 100 eV screening cutoff): 31 s on 16 vCPUs (AMD EPYC).", "G₀W₀@r²SCAN quasiparticle energies with their ground state (8 atoms, 64 k-points, 589 bands, 100 eV screening cutoff): 43 s on 60 vCPUs (AMD EPYC).", "r²SCAN+rVV10 single point with band energies, 2 runs (8 atoms, 100 k-points): 11 s (bands at 2 k-points) and 16 s (bands at 22 k-points) on 4 vCPUs (AMD EPYC).", "G₀W₀@r²SCAN quasiparticle energies without the basis correction, with their ground state (8 atoms, 64 k-points, 589 bands, 100 eV screening cutoff): 7.8 min on 4 vCPUs (Intel Xeon).", "G₀W₀@r²SCAN quasiparticle energies with the basis correction, with their ground state (8 atoms, 64 k-points, 365 bands, 100 eV screening cutoff): 6.5 min on 4 vCPUs (Intel Xeon).", "r²SCAN single point, 2 runs (8 atoms): 8 s (36 k-points) and 23 s (180 k-points) on 4 vCPUs (AMD EPYC).", "r²SCAN single point with band energies (8 atoms, 100 k-points, bands at 171 k-points): 14 s on 16 vCPUs (AMD EPYC).", "r²SCAN single point with band energies (8 atoms, 100 k-points, bands at 23 k-points): 23 s on 4 vCPUs (AMD EPYC).", "r²SCAN+SOC single point with band energies, 2 runs (8 atoms, 75 k-points): 18 s (bands at 8 k-points) and 23 s (with a search for the band edges over many further k-points) on 16 vCPUs (AMD EPYC).", "r²SCAN single point with band energies, 2 runs (8 atoms): 12 s (75 k-points, bands at 8 k-points) and 14 s (100 k-points, bands at 2 k-points) on 4 vCPUs (AMD EPYC).", "Together these used 2.2 vCPU-hours."]}}